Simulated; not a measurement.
{"formula": "KTlSiS3", "space_group": "C2/m", "property": "relaxed structure and formation energy", "method": {"name": "r²SCAN+rVV10", "program": "our DFT code"}, "notes": ["A learned potential took the relaxation's first steps, and DFT finished it. No distortion of lower symmetry was looked for, except any that an order of spins or orbitals brings, so the crystal may be unstable against one.", "The values with spin–orbit coupling rest on a further run, with no atom moved. All the others leave it out. In our tests on six compounds, our DFT code and VASP differed by 0.01 eV per atom on average in the coupling's effect on the formation energy.", "The hull is built from a list of measured and predicted phases of these elements, in the same method. Most of those were relaxed by a learned potential and then loosely by DFT, which in a few left the potential's cell as it was.", "Without spin–orbit coupling, which lowers free atoms of Tl, Pb, Bi and Po, the cohesive energy is too high.", "A label such as S1 counts that element's sites, in the structure's order.", "The formation energy is relative to bcc K, hcp Tl, diamond Si and orthorhombic S₈.", "Our list of phases has no other structure of this formula, so none was compared.", "The gap in r²SCAN+rVV10 is typically 20 to 30% too narrow, by our tests."], "values": {"formation_energy_eV_per_atom": -1.001, "energy_above_hull_meV_per_atom": 0, "cohesive_energy_eV_per_atom": 3.89, "band_gap_eV": 2.51, "gap_is_direct": false, "least_direct_gap_eV": 2.89, "density_g_per_cm3": 3.85, "volume_Å3_per_atom": 26.45, "magnetic_order": "none", "formation_energy_with_spin_orbit_eV_per_atom": -0.976, "band_gap_with_spin_orbit_eV": 2.44, "least_direct_gap_with_spin_orbit_eV": 2.71, "dimensions_of_bonding": 3, "is_polar": false, "nearest_neighbours_Å": {"Si–S": 2.08, "Tl–S": 2.96, "K–S": 3.22}, "neighbours": {"K": "7 S at 3.22 to 3.61 Å [2 more S at 4.03 Å]", "Tl": "7 S at 2.96 to 3.51 Å", "Si": "4 S (1 at 2.08, 1 at 2.09 and 2 at 2.18 Å) [SiS₄ tetrahedron, angles 96 to 115°]", "S1": "2 Si at 2.18 Å (84° apart), 2 Tl at 3.51 Å and 2 K at 3.61 Å", "S2": "1 Si at 2.08 Å, 3 Tl (1 at 3.09 and 2 at 3.31 Å) and 2 K at 3.22 and 3.29 Å", "S3": "1 Si at 2.09 Å, 2 Tl at 2.96 and 3.28 Å and 3 K (1 at 3.23 and 2 at 3.34 Å)"}, "shortest_distances_of_other_pairs_Å": {"Si–Si": 2.93, "Tl–Si": 3.58, "K–Tl": 3.91, "K–Si": 3.93, "Tl–Tl": 3.96}, "lowest_mixture_of_other_formulas": [{"formula": "K2SiS3", "space_group": "C2/m", "share_of_atoms": 0.5, "formation_energy_eV_per_atom": -1.309, "structure_is_by_analogy": true}, {"formula": "Tl2SiS3", "space_group": "P-1", "share_of_atoms": 0.5, "formation_energy_eV_per_atom": -0.691, "structure_is_from": "the Materials Project"}], "energy_above_that_mixture_meV_per_atom": -1}, "structure": {"cell": {"a": 12.578, "b": 6.612, "c": 9.119, "beta": 123.17}, "sites": [["K", "4i", 0.1998, 0, 0.8186], ["Tl", "4i", 0.3989, 0, 0.607], ["Si", "4i", 0.1124, 0, 0.1798], ["S", "4g", 0, 0.2444, 0], ["S", "4i", 0.1062, 0, 0.4034], ["S", "4i", 0.2948, 0, 0.2269]], "relaxed_in": "r²SCAN+rVV10", "before_relaxation": {"source": "a calculated one from the Open Quantum Materials Database", "space_group": "C2/m", "cell": {"a": 13.021, "b": 6.7, "c": 9.372, "beta": 124.23}, "sites": [["K", "4i", 0.1915, 0, 0.8179], ["Tl", "4i", 0.3956, 0, 0.6012], ["Si", "4i", 0.1125, 0, 0.177], ["S", "4g", 0, 0.2425, 0], ["S", "4i", 0.111, 0, 0.4], ["S", "4i", 0.2908, 0, 0.2242]]}}, "notes_on_the_results": {"notes": ["Through its 7 S, Tl shares edges with 4 Tl and 3 Si, and corners with 2 Tl and 3 Si. Through its 4 S, Si shares edges with 3 Tl and 1 Si, and corners with 3 Tl. That count leaves out K.", "No moments survive from a start with parallel spins.", "The band gap is indirect, from the zone-boundary point k = (0.5, 0.5, 0) to the zone-boundary point k = (0, 0, 0.5). The least direct gap lies at the zone-boundary point k = (0.5, 0.5, 0). Here k is in the reciprocal axes of the conventional cell."], "on_the_method": {"known_error": "On compounds with a large volume per atom in our tests, it missed measured formation enthalpies by 0.06 eV per atom and volumes by 1.7% on average. Its competing phases and elements may have used any of our builds. Put on one zero, their energies agreed within 0.13 meV per atom in nine of ten, but about one magnetic run in fifty ended in another state."}}, "run_times": {"relaxation_and_ground_state": ["The learned potential PET-MAD, first guess at the structure, which DFT may not use (12 atoms): 12 s on 4 vCPUs (AMD EPYC).", "Our DFT code, r²SCAN+rVV10 single point, 2 runs (12 atoms): 11 s (24 k-points) and 15 s (36 k-points, spin-polarised) on 4 vCPUs (Intel Xeon).", "Our DFT code, r²SCAN+rVV10 single point (12 atoms, 120 k-points): 6 s on 16 vCPUs (AMD EPYC).", "Our DFT code, r²SCAN+rVV10 relaxation (12 atoms, 36 k-points, 9 steps): 27 s on 16 vCPUs (Intel Xeon).", "Our DFT code, r²SCAN+rVV10 single point with band energies, 2 runs (12 atoms, 36 k-points): 7 s (bands at 39 k-points) and 8 s (bands at 79 k-points) on 16 vCPUs (AMD EPYC).", "Our DFT code, r²SCAN+rVV10+SOC single point with band energies (12 atoms, 24 k-points, bands at 12 k-points): 8 s on 16 vCPUs (AMD EPYC).", "Together these used 17 vCPU-minutes."]}}